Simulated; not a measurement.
{"formula": "MgGa2Se2S2", "space_group": "R-3m", "property": "spin–orbit splittings at the band edges", "method": {"name": "r²SCAN with spin–orbit coupling", "program": "dft", "known_error": "In our tests on 11 semiconductors with no atom heavier than tellurium, r²SCAN's split-off energies were typically 5% under the measured ones (in Carrier and Wei, arXiv:cond-mat/0403409), while its gaps are usually too narrow, and its spin splittings have had only one test against measurement (Sakano et al., arXiv:1205.3005)."}, "notes": ["The bands, and so the gap, were made self-consistent with spin–orbit coupling, with no atom moved.", "The crystal has an inversion, which with time reversal keeps every level twofold, so no band's spins are split.", "The remaining notes are on the crystal's structure and ground state.", "The gap in r²SCAN+rVV10 is typically 20 to 30% too narrow, by our tests."], "structure": {"cell": {"a": 3.806, "c": 37.604}, "sites": [["Mg", "3a", 0, 0, 0], ["Ga", "6c", 0, 0, 0.2401], ["Se", "6c", 0, 0, 0.1227], ["S", "6c", 0, 0, 0.2982]], "relaxed_in": "r²SCAN+rVV10", "starting_structure": "a calculated one, made by putting other elements into a structure from the Materials Project or the Crystallography Open Database and relaxing it with the learned potential PET-OMat"}, "values": {"r²SCAN_gap_without_the_coupling_eV": 1.85, "r²SCAN_gap_with_the_coupling_eV": 1.81, "valence_top_at": "Γ", "conduction_bottom_at": "Γ", "valence_spin_splitting_meV": 0, "valence_spin_splitting_coefficient_α_eV_Å": 0, "conduction_spin_splitting_meV": 0, "conduction_spin_splitting_coefficient_α_eV_Å": 0}, "ground_state": {"method": "r²SCAN+rVV10", "program": "dft", "energy_above_hull_meV_per_atom": 0, "magnetic_order": "none"}, "notes_on_the_results": {"notes": ["Without the coupling, neither edge is a threefold level that lies clear of the other bands, so no split-off energy is given."]}, "run_times": {"this_property": ["r²SCAN single point, 2 runs (7 atoms): 6 s (100 k-points) and 8 s (256 k-points) on 4 vCPUs (AMD EPYC).", "r²SCAN single point with band energies, 2 runs (7 atoms, 100 k-points): 6 s (bands at 3 k-points) and 10 s (bands at 59 k-points) on 4 vCPUs (AMD EPYC).", "r²SCAN+SOC single point with band energies (7 atoms, 100 k-points, with a search for the band edges over many further k-points): 7 s on 16 vCPUs (AMD EPYC).", "Together these used 3.9 vCPU-minutes."]}}